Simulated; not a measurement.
{"formula": "K6Na3GaSb4", "space_group": "P6_3/mmc", "property": "point defect", "of": {"defect": "Mn on Ga's site"}, "method": {"name": "HSE06 supercell at one k-point, with the atoms held where r²SCAN+rVV10 left them after a search in PBEsol, and corrected for its size", "program": "VASP 6.6.1, with our DFT code for the band gap and the permittivities, our DFT code for the step to the valence-band top, and pydefect 0.10.1 for the correction", "known_error": "Twelve levels of V to Ni in five semiconductors, none an oxide or halide, lay 0.2 eV too near the valence band on average and up to 0.75. Any check of this hybrid's levels against measurement, here or in the notes, used r²SCAN's step from the supercell's highest filled level to the valence-band top. None was repeated with the hybrid's own step, which is used here. That step is calculated in our DFT code, and is taken to be the same in VASP."}, "notes": ["Charges from +4 to −4 were calculated, in a supercell of 56 atoms whose images lie 10.1 Å apart. There, at one mean-value k-point, away from Γ, VASP relaxed 54 defect structures with PBEsol, and then, with r²SCAN+rVV10, the best at each charge that the defect held. A relaxation stops, often at its first step in the second functional, once it is predicted to gain under 4 meV more in the first or 8 meV in the second, and that gain is counted. One that runs out of steps may have up to 50 meV left. The size correction (after Kumagai and Oba) uses a static permittivity of 9.8 to 12.2 by axis.", "Where Mn has a partly filled d or f shell, its levels are less sure, since its structures and spins come from semilocal functionals, and a hybrid too can misplace such a shell.", "Only the nearest neighbours are listed, so longer bonds may be left out.", "The remaining notes are on the crystal's structure and ground state.", "Without spin–orbit coupling, a narrow gap in r²SCAN+rVV10 of a compound of Sb, Te, Hg or Tl can be too wide as well as too narrow."], "values": {"host_band_gap_eV": 1.38, "stable_charges": [0, -1], "further_charges_may_be_stable": true, "transition_levels": [{"charges": "0/-1", "above_valence_band_eV": 0.7, "below_conduction_band_eV": 0.68}]}, "structure": {"cell": {"a": 10.103, "c": 10.422}, "sites": [["K", "12k", 0.208, 0.416, 0.5384], ["Na", "6h", 0.1153, 0.2306, 0.25], ["Ga", "2c", "1/3", "2/3", 0.25], ["Sb", "2a", 0, 0, 0], ["Sb", "6h", 0.482, 0.964, 0.25]], "relaxed_in": "r²SCAN+rVV10", "starting_structure": "a calculated one from the Materials Project"}, "ground_state": {"method": "r²SCAN+rVV10", "program": "our DFT code", "energy_above_hull_meV_per_atom": 0, "magnetic_order": "none"}, "notes_on_the_results": {"notes": ["VASP then ran HSE06 on seven of the defect's structures and on the perfect cell, with the atoms held. Those are the states that were stable in r²SCAN or might become so, with any other spin that lay lowest in PBEsol but that neither of the two could hold, and the hybrid hasn't tested any other charge. The valence-band top is the perfect cell's highest level, moved by HSE06's own step from its k-point to the true top, and the gap of 1.4 eV is HSE06's by our DFT code. These values leave out spin–orbit coupling, which narrows the ground state's gap by 0.07 eV. The step from the perfect cell's highest filled level to the valence-band top is 0.22 eV, by two HSE06 runs in our DFT code on r²SCAN+rVV10's structures: the perfect supercell at its one k-point, and the crystal's own cell on a k-mesh. Having only one k-point shifts that level, usually downwards through the exact exchange, and counting the step from it cancels that error.", "As the Fermi level rises through the gap, the defect's charge goes from 0 to −1. (0/−1) lies 0.70 eV above the valence-band top and 0.68 eV below the conduction-band bottom. No positive state was found to be stable in the gap (though the crossing (+1/0) lies only 0.13 eV inside the valence band).", "Counting from the valence-band top, the study from r²SCAN+rVV10's energies, in the same gap, has (+1/0) at 0.07 eV; (0/−1) at 0.87 eV.", "At a charge of 0, with four unpaired electrons and 91% of the atoms' spin on one Mn, it has 3 Sb at 2.60 to 2.65 Å, where Ga had 3 Sb at 2.60 Å. At a charge of −1, with five unpaired electrons and 98% of the atoms' spin on one Mn, it has 3 Sb at 2.67 Å, where Ga had 3 Sb at 2.60 Å.", "At a charge of +2 the run of a structure that isn't among the stable ones in r²SCAN didn't finish soundly, and is left out."]}, "run_times": {"this_property": ["Our DFT code, r²SCAN single point (28 atoms, 3×3×3 k-mesh): 24 s on 4 vCPUs (AMD EPYC).", "Our DFT code, r²SCAN single point (28 atoms, 4×4×4 k-mesh): 7 s on 16 vCPUs (AMD EPYC).", "Our DFT code, r²SCAN single point with band energies, 3 runs (28 atoms, 3×3×3 k-mesh): from 12 s (bands at 6 k-points) to 18 s (bands at 18 k-points) on 16 vCPUs (AMD EPYC), summing to 45 s.", "Our DFT code, r²SCAN single point with band energies (28 atoms, 3×3×3 k-mesh, bands at 4 k-points): 36 s on 4 vCPUs (AMD EPYC).", "Our DFT code, HSE06 single point with band energies (28 atoms, 2×2×2 k-mesh, bands at 1 k-point): 2.2 min on 32 vCPUs (AMD EPYC).", "Our DFT code, r²SCAN DFPT Γ-point phonons, permittivity and Born charges with their ground state (28 atoms, 3×3×3 k-mesh, 4×4×4 k-mesh for the density and further k-points of its own for the field's response): 5.2 min on 16 vCPUs (AMD EPYC).", "pydefect, finite-size charge corrections, 60 runs: 2 to 4 s each on 4 vCPUs, summing to 2.4 min.", "Our DFT code, HSE06 single point of the perfect supercell for the step to the valence-band top (56 atoms, 1 k-point): 12 s on 16 vCPUs (Intel Xeon).", "Our DFT code, HSE06 single point with band edges for the step to the valence-band top (28 atoms, 27 k-points): 21 s on 16 vCPUs (Intel Xeon).", "Its runs, timed or not, include those on the perfect crystal, and the semilocal search for the defect's structures."]}}